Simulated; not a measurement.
{"series": "A free film of a compound in the phase polar orthorhombic (Pca2₁) with (110) faces, 6 layers of cations thick, at its crystal's own lattice, bare", "what_changes": "the compound", "about": "These values are gathered from the members' own records, and the series may have further members that aren't given here. A pair of members is compared in the methods that have both. The methods disagree on it if two put it in opposite orders, each by more than any stated margin, and it's otherwise too close to tell if one is within that margin. Signs are counted likewise. A percentage is null where the mean size is within the margin. Agreement between methods doesn't show that they're right.", "quantities": [{"quantity": "the mean surface energy of its two faces, in J/m²", "methods_and_checks": ["Single points, in VASP unless another code is named, on r²SCAN+rVV10 structures that the learned potential PET-MAD searched, at 0 K with static nuclei. One-shot HSE06 is HSE06's energy and levels on r²SCAN+rVV10's orbitals, without self-consistency. r²SCAN+rVV10's bare surface energies, as means over Wulff shapes, against 17 measured on oxides, nearly all by calorimetry on powders: 28% off on average (our mark is 25%), and 7 are too large in size; the changes between them are 79% off (mark 50%), and 37 of 49 go the right way. This missed our marks. The measurements disagree too: monoclinic ZrO2 has 3.45 J/m² by its heat of solution (Radha et al., 2009), and 1.93 by that of adsorbing water (Drazin and Castro, 2015). r²SCAN+rVV10's shifts of the outer atoms, against 18 from diffraction on TiO2, Al2O3, MgO and ZnO: 64% off on average (our mark is 40%), and 12 are too large in size; 16 of 18 have the right sign. This missed our marks. A search with twice the effort, from another seed, found a lower form, by over 0.02 J/m², in 0 of 40 bare films that keep their phase. The largest gain was 0.00 J/m², or 0% of their mean surface energy. The records give the forms so found, but a film with no such start may have missed as much."], "members": [{"member": "HfO2", "r²SCAN+rVV10": 2.055, "r²SCAN": 1.806, "PBEsol": 1.665, "LDA": 1.856, "one-shot HSE06": 1.656, "HSE06": 1.648}, {"member": "ZrO2", "r²SCAN+rVV10": 1.868, "r²SCAN": 1.639, "PBEsol": 1.509, "LDA": 1.704, "one-shot HSE06": 1.516, "HSE06": 1.514}, {"member": "Hf0.5Zr0.5O2", "r²SCAN+rVV10": 1.944, "r²SCAN": 1.706, "PBEsol": 1.574, "LDA": 1.767, "one-shot HSE06": 1.576, "HSE06": 1.573}], "agreement": {"margin": 0.02, "all methods": {"on_each_member's_sign": {"agree": 3, "disagree": 0}, "on_each_pair's_order": {"agree": 3, "disagree": 0}}, "r²SCAN against r²SCAN+rVV10": {"on_each_member's_sign": {"agree": 3, "disagree": 0}, "on_each_pair's_order": {"agree": 3, "disagree": 0}, "mean_difference": -0.239, "mean_absolute_difference_as_percent_of_the_mean_size": 12.2, "mean_absolute_difference_in_changes_between_members_as_percent_of_their_mean_size": 10.7}, "PBEsol against r²SCAN+rVV10": {"on_each_member's_sign": {"agree": 3, "disagree": 0}, "on_each_pair's_order": {"agree": 3, "disagree": 0}, "mean_difference": -0.373, "mean_absolute_difference_as_percent_of_the_mean_size": 19.1, "mean_absolute_difference_in_changes_between_members_as_percent_of_their_mean_size": 16.6}, "LDA against r²SCAN+rVV10": {"on_each_member's_sign": {"agree": 3, "disagree": 0}, "on_each_pair's_order": {"agree": 3, "disagree": 0}, "mean_difference": -0.18, "mean_absolute_difference_as_percent_of_the_mean_size": 9.2, "mean_absolute_difference_in_changes_between_members_as_percent_of_their_mean_size": 18.7}, "one-shot HSE06 against r²SCAN+rVV10": {"on_each_member's_sign": {"agree": 3, "disagree": 0}, "on_each_pair's_order": {"agree": 3, "disagree": 0}, "mean_difference": -0.373, "mean_absolute_difference_as_percent_of_the_mean_size": 19.1, "mean_absolute_difference_in_changes_between_members_as_percent_of_their_mean_size": 25.1}, "HSE06 against r²SCAN+rVV10": {"on_each_member's_sign": {"agree": 3, "disagree": 0}, "on_each_pair's_order": {"agree": 3, "disagree": 0}, "mean_difference": -0.377, "mean_absolute_difference_as_percent_of_the_mean_size": 19.3, "mean_absolute_difference_in_changes_between_members_as_percent_of_their_mean_size": 28.3}}}, {"quantity": "the film's energy over the compound's usual crystal, in meV per cation", "methods_and_checks": ["Single points, in VASP unless another code is named, on r²SCAN+rVV10 structures that the learned potential PET-MAD searched, at 0 K with static nuclei. One-shot HSE06 is HSE06's energy and levels on r²SCAN+rVV10's orbitals, without self-consistency. r²SCAN+rVV10's bare surface energies, as means over Wulff shapes, against 17 measured on oxides, nearly all by calorimetry on powders: 28% off on average (our mark is 25%), and 7 are too large in size; the changes between them are 79% off (mark 50%), and 37 of 49 go the right way. This missed our marks. The measurements disagree too: monoclinic ZrO2 has 3.45 J/m² by its heat of solution (Radha et al., 2009), and 1.93 by that of adsorbing water (Drazin and Castro, 2015). r²SCAN+rVV10's shifts of the outer atoms, against 18 from diffraction on TiO2, Al2O3, MgO and ZnO: 64% off on average (our mark is 40%), and 12 are too large in size; 16 of 18 have the right sign. This missed our marks. A search with twice the effort, from another seed, found a lower form, by over 0.02 J/m², in 0 of 40 bare films that keep their phase. The largest gain was 0.00 J/m², or 0% of their mean surface energy. The records give the forms so found, but a film with no such start may have missed as much."], "members": [{"member": "HfO2", "r²SCAN+rVV10": 824.7, "r²SCAN": 747.0, "PBEsol": 691.9, "LDA": 753.0, "one-shot HSE06": 700.2, "HSE06": 698.1}, {"member": "ZrO2", "r²SCAN+rVV10": 756.9, "r²SCAN": 683.5, "PBEsol": 635.9, "LDA": 698.9, "one-shot HSE06": 648.5, "HSE06": 648.1}, {"member": "Hf0.5Zr0.5O2", "r²SCAN+rVV10": 783.9, "r²SCAN": 708.5, "PBEsol": 658.6, "LDA": 720.6, "one-shot HSE06": 670.2, "HSE06": 669.6}], "agreement": {"margin": 3.0, "all methods": {"on_each_member's_sign": {"agree": 3, "disagree": 0}, "on_each_pair's_order": {"agree": 3, "disagree": 0}}, "r²SCAN against r²SCAN+rVV10": {"on_each_member's_sign": {"agree": 3, "disagree": 0}, "on_each_pair's_order": {"agree": 3, "disagree": 0}, "mean_difference": -75.5, "mean_absolute_difference_as_percent_of_the_mean_size": 9.6, "mean_absolute_difference_in_changes_between_members_as_percent_of_their_mean_size": 6.3}, "PBEsol against r²SCAN+rVV10": {"on_each_member's_sign": {"agree": 3, "disagree": 0}, "on_each_pair's_order": {"agree": 3, "disagree": 0}, "mean_difference": -126.0, "mean_absolute_difference_as_percent_of_the_mean_size": 16.0, "mean_absolute_difference_in_changes_between_members_as_percent_of_their_mean_size": 17.4}, "LDA against r²SCAN+rVV10": {"on_each_member's_sign": {"agree": 3, "disagree": 0}, "on_each_pair's_order": {"agree": 3, "disagree": 0}, "mean_difference": -64.3, "mean_absolute_difference_as_percent_of_the_mean_size": 8.2, "mean_absolute_difference_in_changes_between_members_as_percent_of_their_mean_size": 20.2}, "one-shot HSE06 against r²SCAN+rVV10": {"on_each_member's_sign": {"agree": 3, "disagree": 0}, "on_each_pair's_order": {"agree": 3, "disagree": 0}, "mean_difference": -116.0, "mean_absolute_difference_as_percent_of_the_mean_size": 14.7, "mean_absolute_difference_in_changes_between_members_as_percent_of_their_mean_size": 23.7}, "HSE06 against r²SCAN+rVV10": {"on_each_member's_sign": {"agree": 3, "disagree": 0}, "on_each_pair's_order": {"agree": 3, "disagree": 0}, "mean_difference": -117.0, "mean_absolute_difference_as_percent_of_the_mean_size": 14.8, "mean_absolute_difference_in_changes_between_members_as_percent_of_their_mean_size": 26.3}}}, {"quantity": "the film's gap, in eV", "methods_and_checks": ["Single points, in VASP unless another code is named, on r²SCAN+rVV10 structures that the learned potential PET-MAD searched, at 0 K with static nuclei. One-shot HSE06 is HSE06's energy and levels on r²SCAN+rVV10's orbitals, without self-consistency. The crystals' ionisation energies in HSE06, one-shot or self-consistent, against 9 from photoemission on oxides and GaN: 7% off on average (our mark is 10%), and 3 are too large in size; the changes between them are 71% off (mark 50%), and 24 of 27 go the right way. This missed our marks. A search with twice the effort, from another seed, found a lower form, by over 0.02 J/m², in 0 of 40 bare films that keep their phase. The largest gain was 0.00 J/m², or 0% of their mean surface energy. The records give the forms so found, but a film with no such start may have missed as much. One-shot gaps are wider than self-consistent ones by 10% in TiO2, 32% in CeO2, and within 5% of them in our other compounds that had both."], "members": [{"member": "HfO2", "r²SCAN+rVV10": 4.26, "one-shot HSE06": 5.23, "HSE06": 5.12}, {"member": "ZrO2", "r²SCAN+rVV10": 4.0, "one-shot HSE06": 5.19, "HSE06": 5.09}, {"member": "Hf0.5Zr0.5O2", "r²SCAN+rVV10": 4.05, "one-shot HSE06": 5.24, "HSE06": 5.13}], "agreement": {"margin": 0.05, "all methods": {"on_each_member's_sign": {"agree": 3, "disagree": 0}, "on_each_pair's_order": {"agree": 0, "disagree": 0, "too_close_to_tell": 3}}, "one-shot HSE06 against r²SCAN+rVV10": {"on_each_member's_sign": {"agree": 3, "disagree": 0}, "on_each_pair's_order": {"agree": 0, "disagree": 0, "too_close_to_tell": 3}, "mean_difference": 1.12, "mean_absolute_difference_as_percent_of_the_mean_size": 27.2, "mean_absolute_difference_in_changes_between_members_as_percent_of_their_mean_size": 84.6}, "HSE06 against r²SCAN+rVV10": {"on_each_member's_sign": {"agree": 3, "disagree": 0}, "on_each_pair's_order": {"agree": 0, "disagree": 0, "too_close_to_tell": 3}, "mean_difference": 1.01, "mean_absolute_difference_as_percent_of_the_mean_size": 24.6, "mean_absolute_difference_in_changes_between_members_as_percent_of_their_mean_size": 88.5}}}, {"quantity": "the crystal's ionisation energy through the film's faces, as their mean, in eV", "methods_and_checks": ["Single points, in VASP unless another code is named, on r²SCAN+rVV10 structures that the learned potential PET-MAD searched, at 0 K with static nuclei. One-shot HSE06 is HSE06's energy and levels on r²SCAN+rVV10's orbitals, without self-consistency. The crystals' ionisation energies in HSE06, one-shot or self-consistent, against 9 from photoemission on oxides and GaN: 7% off on average (our mark is 10%), and 3 are too large in size; the changes between them are 71% off (mark 50%), and 24 of 27 go the right way. This missed our marks. A search with twice the effort, from another seed, found a lower form, by over 0.02 J/m², in 0 of 40 bare films that keep their phase. The largest gain was 0.00 J/m², or 0% of their mean surface energy. The records give the forms so found, but a film with no such start may have missed as much. One-shot gaps are wider than self-consistent ones by 10% in TiO2, 32% in CeO2, and within 5% of them in our other compounds that had both."], "members": [{"member": "HfO2", "r²SCAN+rVV10": 6.25, "one-shot HSE06": 7.01, "HSE06": 6.93}, {"member": "ZrO2", "r²SCAN+rVV10": 6.12, "one-shot HSE06": 6.86, "HSE06": 6.79}, {"member": "Hf0.5Zr0.5O2", "r²SCAN+rVV10": 6.17, "one-shot HSE06": 6.92, "HSE06": 6.85}], "agreement": {"margin": 0.05, "all methods": {"on_each_member's_sign": {"agree": 3, "disagree": 0}, "on_each_pair's_order": {"agree": 2, "disagree": 0, "too_close_to_tell": 1}}, "one-shot HSE06 against r²SCAN+rVV10": {"on_each_member's_sign": {"agree": 3, "disagree": 0}, "on_each_pair's_order": {"agree": 2, "disagree": 0, "too_close_to_tell": 1}, "mean_difference": 0.75, "mean_absolute_difference_as_percent_of_the_mean_size": 12.1, "mean_absolute_difference_in_changes_between_members_as_percent_of_their_mean_size": 15.4}, "HSE06 against r²SCAN+rVV10": {"on_each_member's_sign": {"agree": 3, "disagree": 0}, "on_each_pair's_order": {"agree": 2, "disagree": 0, "too_close_to_tell": 1}, "mean_difference": 0.677, "mean_absolute_difference_as_percent_of_the_mean_size": 10.9, "mean_absolute_difference_in_changes_between_members_as_percent_of_their_mean_size": 7.7}}}, {"quantity": "the mean surface stress, in N/m", "methods_and_checks": ["Single points, in VASP unless another code is named, on r²SCAN+rVV10 structures that the learned potential PET-MAD searched, at 0 K with static nuclei. One-shot HSE06 is HSE06's energy and levels on r²SCAN+rVV10's orbitals, without self-consistency. It hasn't been checked against measurements. A search with twice the effort, from another seed, found a lower form, by over 0.02 J/m², in 0 of 40 bare films that keep their phase. The largest gain was 0.00 J/m², or 0% of their mean surface energy. The records give the forms so found, but a film with no such start may have missed as much."], "members": [{"member": "HfO2", "r²SCAN+rVV10": -1.04}, {"member": "ZrO2", "r²SCAN+rVV10": -0.87}, {"member": "Hf0.5Zr0.5O2", "r²SCAN+rVV10": -0.99}]}, {"quantity": "the polar shift in the film's middle, as a percentage of the crystal's", "methods_and_checks": ["Single points, in VASP unless another code is named, on r²SCAN+rVV10 structures that the learned potential PET-MAD searched, at 0 K with static nuclei. One-shot HSE06 is HSE06's energy and levels on r²SCAN+rVV10's orbitals, without self-consistency. It hasn't been checked against measurements. A search with twice the effort, from another seed, found a lower form, by over 0.02 J/m², in 0 of 40 bare films that keep their phase. The largest gain was 0.00 J/m², or 0% of their mean surface energy. The records give the forms so found, but a film with no such start may have missed as much."], "members": [{"member": "HfO2", "r²SCAN+rVV10": 96.0}, {"member": "ZrO2", "r²SCAN+rVV10": 96.0}, {"member": "Hf0.5Zr0.5O2", "r²SCAN+rVV10": 98.0}]}]}